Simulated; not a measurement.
{"formula": "HfPoS", "space_group": "P3m1", "property": "one free layer's structure and bands, and the energy to peel it off the crystal", "method": {"name": "r²SCAN+rVV10", "program": "dft", "known_error": "In our tests its exfoliation energies lay within the wide scatter of measurements for three crystals and 35% under the one measurement for a fourth, and of gapless layers only graphene has been compared, whose work function it put 0.3 eV too low."}, "notes": ["The layer is polar, so its work functions are for its lower face and then its upper one, by the heights in its structure.", "The layer's values leave out spin–orbit coupling.", "The layer was relaxed with about 14 Å of vacuum between its images, keeping its symmetry, and wasn't tested for distortions or unstable vibrations. Its cell is converged to about 0.3% by its stress, with any steps made between relaxations in fixed cells.", "The space group and the ground state are the bulk crystal's, as are the sizes of the errors in the later notes, though their warnings about the method hold for the layer too.", "The remaining notes are on the crystal's structure and ground state.", "Nearly all the compounds of Po from which the hull is built are copies of like elements' compounds, so a missing competing phase is likelier than usual."], "caution": "Some of these results are doubtful; see the notes after them.", "structure": {"free_layer": {"layer_group_in_its_standard_setting": "p3m1", "cell": {"a": 3.834, "b": 3.834, "gamma": 120.0}, "columns": ["element", "x", "y", "height_Å"], "atoms": [["Hf", 0.0, 0.0, -0.373], ["Po", 0.6667, 0.3333, 1.616], ["S", 0.3333, 0.6667, -1.616]], "relaxed_in": "r²SCAN+rVV10"}, "bulk_crystal": {"cell": {"a": 3.821, "c": 6.501}, "sites": [["Hf", "1a", 0, 0, 0], ["Po", "1b", "1/3", "2/3", 0.3068], ["S", "1c", "2/3", "1/3", 0.8057]], "relaxed_in": "r²SCAN+rVV10", "starting_structure": "a guess, made by putting other elements into another crystal's structure, with its cell estimated from like compounds, by learned potentials and a fit to DFT's volumes"}}, "values": {"exfoliation_energy_meV_per_Å2": 19.1, "exfoliation_energy_meV_per_atom": 80, "layer_band_gap_eV": 0.0, "layer_band_overlap_eV": 0.22, "layer_work_function_eV": [4.48, 4.12], "layer_step_in_vacuum_level_eV": 0.36, "layer_magnetic_order": "none", "layer_thickness_between_outermost_nuclei_Å": 3.23, "layer_strain_when_freed_percent": 0.3, "layer_spacing_in_the_crystal_Å": 6.5, "shortest_contact_between_layers_Å": 3.92}, "ground_state": {"method": "r²SCAN+rVV10", "program": "dft", "energy_above_hull_meV_per_atom": 21, "magnetic_order": "none"}, "notes_on_the_results": {"notes": ["The layer's bands overlap only slightly, and the method makes gaps too narrow, so the real layer may have one.", "The shortest contact between the crystal's layers is Po–S, which may be partly a chemical bond, unlike those in the van der Waals crystals of our tests.", "The remaining notes are on the crystal's structure and ground state.", "Spin–orbit coupling takes the ground state's density of states at the Fermi level from 0.27 to 0.33 per eV per atom."]}, "run_times": {"this_property": ["r²SCAN+rVV10 single point, 7 runs (3 atoms): from 19 s (2,250 k-points) to 83 s (225 k-points, spin-polarised, cell with vacuum) on 4 vCPUs, summing to 4.7 min.", "r²SCAN+rVV10 single point (3 atoms, 2,250 k-points): 22 s on 16 vCPUs (AMD EPYC).", "r²SCAN+rVV10 relaxation in a fixed cell, 3 runs (3 atoms, 225 k-points, cell with vacuum): from 23 s (3 steps) to 1.8 min (6 steps) on 4 vCPUs, summing to 3.3 min.", "r²SCAN+rVV10 single point with band energies, 2 runs (3 atoms, 225 k-points, cell with vacuum): 47 s (bands at 60 k-points) and 63 s (bands at 115 k-points) on 4 vCPUs (Intel Xeon).", "r²SCAN+rVV10 single point with band energies (3 atoms, 225 k-points, bands at 438 k-points, cell with vacuum): 38 s on 16 vCPUs (Intel Xeon).", "Together these used 55 vCPU-minutes."]}}